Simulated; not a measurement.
{"formula": "Ag3AsS3", "space_group": "R3c", "property": "a calculation that gave no result", "of": {"calculation": "band gap's change with temperature"}, "method": {"name": "the non-adiabatic theory of Allen, Heine and Cardona, with r²SCAN's electrons and harmonic phonons from displaced atoms in a supercell", "program": "VASP 6.6.1, and our DFT code for the ground state and the response to a field"}, "notes": ["The remaining notes are on the crystal's structure and ground state.", "r²SCAN puts Cu's and Ag's filled d levels too high, so such a compound's gap is typically 0.6 to 1.1 eV too narrow, and can close."], "structure": {"cell": {"a": 10.733, "c": 9.138}, "sites": [["Ag", "18b", 0.0374, 0.4135, 0], ["As", "6a", 0, 0, 0.1167], ["S", "18b", 0.2155, 0.0996, 0.9971]], "relaxed_in": "r²SCAN", "starting_structure": "a measured one from the Crystallography Open Database"}, "ground_state": {"method": "r²SCAN", "program": "our DFT code", "energy_above_hull_meV_per_atom": 0, "magnetic_order": "none"}, "notes_on_the_results": {"notes": ["In r²SCAN it has an imaginary phonon, of 1i meV, away from Γ, so there are no harmonic vibrations to average over. So soft a mode depends on the functional and the meshes, and needn't mean that the crystal distorts. That phonon's wave vector is (0.5, 0.5, 0), in the reciprocal axes of the cell that is given. In a first supercell, of 56 atoms, a phonon branch came out imaginary or nearly so between the calculated wave vectors, so the run was repeated in one of 112 atoms, whose result this is. In the first supercell the gap's shifts at a fixed lattice, at 0 and 300 K, were −101 and −167 meV, with a slope of −0.348 meV/K, and may be far off."]}, "run_times": {"this_calculation": ["Our DFT code, r²SCAN single point (14 atoms, 54 k-points): 9 s on 4 vCPUs (AMD EPYC 9R45).", "Our DFT code, r²SCAN DFPT permittivity and Born charges with their ground state (14 atoms, 54 k-points, further k-points of its own for the field's response): 28 s on 16 vCPUs (AMD EPYC).", "The learned potential PET-OMAD, relaxation, and quasi-harmonic phonons in supercells (14-atom unit cell): 88 s on 4 vCPUs (AMD EPYC).", "The learned potential PET-MAD, relaxation, and quasi-harmonic phonons in supercells (14-atom unit cell): 1.8 min on 4 vCPUs (AMD EPYC)."]}}